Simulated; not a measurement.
{"title": "SiH₄(g) + NH₂* → NH(SiH₃)* + H₂(g), at a surface Ga atom on GaN(10-10)", "sort": "exchange with a surface group", "process": "epitaxy on GaN from the vapour, or its doping, pretreatment or contamination", "equation": "SiH₄(g) + NH₂* → NH(SiH₃)* + H₂(g)", "surface": "GaN(10-10): the unreconstructed m-plane. It is clean but for the reacting site. The site is two bonded surface atoms (Ga and N), of which the first bears NH₂ and the second H. The step takes place at the first of those two atoms. In the equation, * marks a group on the surface.", "molecules": ["silane"], "series": [{"series": "exchange with a surface group, as the reaction changes (crystal: GaN; face: (10-10); cover of the other sites: none; other atom's group: H; at a surface Ga atom)", "what_changes": "the reaction", "here": "SiH₄(g) + NH₂* → NH(SiH₃)* + H₂(g)"}, {"series": "exchange with a surface group, as the crystal changes (reaction: SiH₄(g) + NH₂* → NH(SiH₃)* + H₂(g); face: (10-10); cover of the other sites: none; other atom's group: H)", "what_changes": "the crystal", "here": "GaN, at a surface Ga atom"}], "method": {"slab": "The slab has 6 atomic layers, and was built at the bulk's r²SCAN+rVV10 lattice constants. Its lowest two layers are held, as is the underside's ending of H. The top's reconstruction and cover were chosen, and weren't tested against others. For this record DFT relaxed all but the 48 held atoms of the slab's 116 (Ga₄₈N₄₉H₁₉), in a periodic cell of 12.71 by 10.35 Å at 90° (1.32 nm²) that is 25 Å high.", "dft": "Plane-wave PAW DFT in our DFT code, with a cutoff of 510 eV (around which the plane waves fade out), a 2×2 mesh of k-points shifted from Γ by 0.5 and 0.5 of a step, Gaussian smearing of 0.02 eV and a dipole correction. Each gas is one molecule in a box, at the same cutoff. Structures were converged on r²SCAN+rVV10's own forces, to 0.03 eV/Å unless a doubt says otherwise, by our optimiser, in which a learned potential only chooses the next point. Each energy is then a single point with a search for lower electronic states, magnetic ones included. The values in HSE06-D3(BJ), rev-vdW-DF2, RPBE and ωB97M-V are such single points on r²SCAN+rVV10's structures, and not those methods' own minima or saddles. RPBE has no dispersion term, so can put a state that dispersion binds, as it does a large adsorbed molecule, far too high.", "search": "Paths were searched with the potential PET-MAD (PET-MAD-S 1.6, learned from r²SCAN without spin), with D3(BJ) added. From 4 choices of reacting atoms it relaxed 144 poses with the bonds half made, tried to climb from 18 of them to saddles, and drove the bonds from 26 other starts, and found 3 paths, repeats included. The choices were of these sorts: the two bonds swap partners; the molecule's Si atom gives one of its own H atoms to the leaving group, and takes the surface's. One of the lowest paths was then tried in DFT. Each saddle has a negative curvature in DFT, and was followed down on both sides. A lower path, or another reaction altogether, may exist. Any barrier between the gas and the path's start wasn't searched for in DFT.", "zero_point_terms": "They are harmonic, from the vibrations of 9 atoms at and around the reacting bonds, with all the others held. Each is for r²SCAN+rVV10's own states, and needn't suit a method whose value is between others. ", "warnings": "The optimiser's points go through the program's interface for dynamics, which can warn of a trajectory's energy whenever the search jumps to an unrelated structure. A real change of electronic state at a given structure shows against its single point, and is then listed as a doubt."}, "known_errors": ["This sort of step hasn't been checked against measurements. Where 17 of our saddles' energies from the gas were set against experiments, mostly for small molecules on silicon and metals, r²SCAN+rVV10 was off by 0.38 eV on average (70% of their mean size), and too low in 16. On the same structures the error was 0.30 eV (55%) in rev-vdW-DF2, 0.28 eV (51%) in RPBE.", "In 94 random steps of this kind, a second search with two to four times the tries found a path more than 0.1 eV lower, or one with no barrier, in 6, where barriers averaged 1.0 eV. Six slower ones hadn't ended, and neither search can find a mechanism that wasn't among its routes.", "On our structures, mostly of non-metals, VASP's single points repeated 133 of r²SCAN+rVV10's barriers to 0.008 eV on average (1% of their mean size), and 159 reaction energies to 0.012 eV (1%). A finer k-mesh moved such values by under 0.01 eV on average (under 1%), and by 0.17 eV at most.", "Energies are electronic ones, extrapolated to no smearing, with no zero-point, thermal or entropy terms and no spin–orbit coupling. They hold for this slab and coverage, and the slab's size wasn't varied for this case."], "doubts": ["Some of these results are doubtful; see the notes after them."], "reacting_bonds": {"site_and_mechanism": "the molecule's Si atom gives one of its own H atoms to the leaving group, and takes the surface's", "bonds_to_form": ["Si117–N114", "Si117–H116", "H119–H118"], "bonds_to_break": ["Si117–H118", "Si117–H119", "N114–H116"]}, "outcome": "Two saddles were found on the path.", "values": [{"quantity": "barrier, for a later part of the step", "definition": "The energy of saddle 2 less that of the path's start. It's the path's largest rise from a minimum to a later saddle.", "eV": {"r²SCAN+rVV10": 2.6, "HSE06-D3(BJ)": 2.69, "rev-vdW-DF2": 2.37, "RPBE": 2.36, "ωB97M-V": 2.97}, "agreement": "The slab's 4 methods with dispersion span 0.60 eV, or 23% of r²SCAN+rVV10's value.", "zero_point_term_to_add_eV": {"r²SCAN+rVV10": -0.28}}, {"quantity": "saddle's energy from the gas, for a later part of the step", "definition": "The energy of saddle 2 less that of the reactants apart. It's negative where the saddle lies below the gas's level.", "eV": {"r²SCAN+rVV10": 0.36, "HSE06-D3(BJ)": 0.31, "rev-vdW-DF2": 0.36, "RPBE": 1.07, "ωB97M-V": 0.63}, "agreement": "The slab's 4 methods with dispersion agree on the sign, and span 0.32 eV, or 89% of r²SCAN+rVV10's value. RPBE, without dispersion, has the same sign as r²SCAN+rVV10.", "zero_point_term_to_add_eV": {"r²SCAN+rVV10": -0.21}}, {"quantity": "reverse barrier, for a part of the step, with further reactions", "definition": "The energy of saddle 2 less that of the path's end. It's the largest such rise on the way back from the path's end. It isn't that of the equation as written, since other bonds have changed too (in the path's end, Ga1–Si117, N5–Si117 and Ga9–H121 formed, and Si117–H121 parted).", "eV": {"r²SCAN+rVV10": 1.91, "HSE06-D3(BJ)": 1.98, "rev-vdW-DF2": 1.73, "RPBE": 1.76, "ωB97M-V": 2.28}, "agreement": "The slab's 4 methods with dispersion span 0.55 eV, or 29% of r²SCAN+rVV10's value.", "zero_point_term_to_add_eV": {"r²SCAN+rVV10": -0.1}}, {"quantity": "adsorption energy", "definition": "The energy of the adsorbed complex less that of the reactants apart. It's negative where the gas binds. In that state N114–Si117 formed already, though none of the step's bonds has parted. The value includes a change of the surface's own, in which Ga1–N114 parted. Only places near the reacting sites were searched.", "eV": {"r²SCAN+rVV10": -0.56, "HSE06-D3(BJ)": -0.69, "rev-vdW-DF2": -0.38, "RPBE": 0.1, "ωB97M-V": -0.5}, "agreement": "The slab's 4 methods with dispersion agree on the sign, and span 0.31 eV, or 55% of r²SCAN+rVV10's value. RPBE, without dispersion, has the opposite sign to r²SCAN+rVV10.", "zero_point_term_to_add_eV": {"r²SCAN+rVV10": 0.09}}, {"quantity": "reaction energy, with further reactions", "definition": "The energy of the products apart less that of the reactants apart. It's negative where the step releases energy. The surface after was relaxed from this path's end, and may not be in its lowest form. It isn't that of the equation as written, since other bonds have changed too (in the surface after the step, Ga1–Si117, N5–Si117 and Ga9–H121 formed, and Si117–H121 parted).", "eV": {"r²SCAN+rVV10": -1.45, "HSE06-D3(BJ)": -1.55, "rev-vdW-DF2": -1.3, "RPBE": -0.73, "ωB97M-V": -1.53}, "agreement": "The slab's 4 methods with dispersion agree on the sign, and span 0.25 eV, or 17% of r²SCAN+rVV10's value. RPBE, without dispersion, has the same sign as r²SCAN+rVV10.", "zero_point_term_to_add_eV": {"r²SCAN+rVV10": -0.16}}, {"quantity": "reaction energy to the lowest product found", "definition": "The same equation's energy, to the lowest product of a separate search over sites and conformers, which a learned potential proposed and DFT relaxed. No path to that product was calculated. This case's series take this value. In it N114 is bonded to H115, Si117 and Ga2; H116 is bonded to Si117; Si117 is bonded to H120, H116, H121 and N114. It's also held by Ga1–H121.", "eV": {"r²SCAN+rVV10": -0.75, "HSE06-D3(BJ)": -0.8, "rev-vdW-DF2": -0.61, "RPBE": -0.2, "ωB97M-V": -0.73}, "agreement": "The slab's 4 methods with dispersion agree on the sign, and span 0.19 eV, or 25% of r²SCAN+rVV10's value. RPBE, without dispersion, has the same sign as r²SCAN+rVV10."}, {"quantity": "reaction energy before anything leaves, with further reactions", "definition": "The energy of the path's end less that of the reactants apart. It isn't that of the equation as written, since other bonds have changed too (in the path's end, Ga1–Si117, N5–Si117 and Ga9–H121 formed, and Si117–H121 parted).", "eV": {"r²SCAN+rVV10": -1.55, "HSE06-D3(BJ)": -1.66, "rev-vdW-DF2": -1.37, "RPBE": -0.7, "ωB97M-V": -1.65}, "agreement": "The slab's 4 methods with dispersion agree on the sign, and span 0.29 eV, or 19% of r²SCAN+rVV10's value. RPBE, without dispersion, has the same sign as r²SCAN+rVV10.", "zero_point_term_to_add_eV": {"r²SCAN+rVV10": -0.1}}, {"quantity": "desorption energy of what leaves, with further reactions", "definition": "The energy of the products apart less that of the path's end. It includes the surface's relaxation afterwards, and no barrier to it was searched for. It isn't that of the equation as written, since other bonds have changed too (in the surface after the step, Ga1–Si117, N5–Si117 and Ga9–H121 formed, and Si117–H121 parted; in the path's end, Ga1–Si117, N5–Si117 and Ga9–H121 formed, and Si117–H121 parted).", "eV": {"r²SCAN+rVV10": 0.09, "HSE06-D3(BJ)": 0.12, "rev-vdW-DF2": 0.07, "RPBE": -0.04, "ωB97M-V": 0.12}, "agreement": "The slab's 4 methods with dispersion agree on the sign, and span 0.05 eV. RPBE, without dispersion, has the opposite sign to r²SCAN+rVV10.", "zero_point_term_to_add_eV": {"r²SCAN+rVV10": -0.06}}], "notes": ["The search met a form of the surface 0.08 eV below the one that it began from, and energies count from the lower. A state that doesn't share that form may be too high by about as much.", "No rate is given, since the barrier or the vibrations that were calculated don't support one."], "states": {"about": "All of these are r²SCAN+rVV10's, unless a key names another method. An atom's number is its place in the cell, and a bonded neighbour is any atom within about 1.3 times the sum of the covalent radii, which at a saddle can be a mere contact. Energies count from the surface before the step, with any arriving gas far away. An imaginary wavenumber is from DFT's curvature along a direction that the optimiser's model gave, so its size is a lower limit. Stiff vibrations are the harmonic ones above 1300 cm⁻¹, of the atoms around the reacting bonds alone. A slab's gap and edges are those of the whole thin slab at its k-points, surface states and underside included, so they aren't the material's own. Those points omit Γ, so they can overstate even the slab's gap, and serve only to compare states. Where a molecule has no bound empty level, its LUMO is a state of its box. The dipole is the whole cell's, and is positive where its positive end is on top.", "in_order": [{"state": "the surface before the step", "is": "a minimum", "lengths_Å": {"N114–H116": 1.02}, "stiff_vibrations_per_cm": [1559, 3437, 3538], "bonded_neighbours_Å": {"N114": "H116 1.02, H115 1.02, Ga2 2.03, Ga1 2.14", "H116": "N114 1.02"}, "bader_charges_e": {"N114": -1.27, "H116": 0.37}, "gap_eV": {"r²SCAN+rVV10": 2.52, "HSE06-D3(BJ)": 3.35}, "band_edges_from_the_vacuum_eV": {"r²SCAN+rVV10": {"highest_filled": -5.24, "lowest_empty": -2.73}, "HSE06-D3(BJ)": {"highest_filled": -5.68, "lowest_empty": -2.33}}, "dipole_e_Å": 0.55}, {"state": "the arriving gas", "is": "a molecule of SiH₄", "lengths_Å": {"H119–H118": 2.42, "Si117–H118": 1.48, "Si117–H119": 1.48}, "stiff_vibrations_per_cm": [2237, 2242, 2243, 2244], "bonded_neighbours_Å": {"Si117": "H120 1.48, H119 1.48, H118 1.48, H121 1.48", "H118": "Si117 1.48", "H119": "Si117 1.48"}, "bader_charges_e": {"Si117": 2.77, "H118": -0.69, "H119": -0.69}, "homo_lumo_gap_eV": {"r²SCAN+rVV10": 8.81, "HSE06-D3(BJ)": 9.0}}, {"state": "the adsorbed complex", "is": "a minimum off the path, the lowest that was found with the gas whole, which may lie at another site", "energy_eV": -0.56, "lengths_Å": {"H119–H118": 2.66, "Si117–H118": 1.49, "Si117–H119": 1.62, "Si117–N114": 2.06, "H119–Ga1": 1.75}, "stiff_vibrations_per_cm": [1580, 1707, 2049, 2146, 2172, 3337, 3487], "bonded_neighbours_Å": {"Ga1": "H119 1.75, N5 1.85, N22 1.93, N21 1.94", "N114": "H116 1.02, H115 1.03, Ga2 1.94, Si117 2.06", "Si117": "H118 1.49, H121 1.49, H120 1.51, H119 1.62, N114 2.06", "H118": "Si117 1.49", "H119": "Si117 1.62, Ga1 1.75"}, "bader_charges_e": {"Ga1": 1.59, "N114": -1.39, "Si117": 2.83, "H118": -0.69, "H119": -0.63, "sum over the atoms from the gas": 0.11}, "gap_eV": {"r²SCAN+rVV10": 2.56, "HSE06-D3(BJ)": 3.4}, "dipole_e_Å": 0.19, "other_bonds_since_the_reactants": "Ga1–H119 formed, and Ga1–N114 parted"}, {"state": "the path's start", "is": "a minimum", "energy_eV": -2.24, "lengths_Å": {"Si117–N114": 3.4, "Si117–H116": 3.06, "H119–H118": 2.9, "Si117–H118": 1.48, "Si117–H119": 3.66, "N114–H116": 1.02}, "stiff_vibrations_per_cm": [1566, 1853, 1985, 2214, 2233, 3414, 3523], "bonded_neighbours_Å": {"N114": "H116 1.02, H115 1.02, Ga1 2.08, Ga2 2.08", "H116": "N114 1.02", "Si117": "H120 1.48, H118 1.48, H121 1.52, N5 1.73", "H118": "Si117 1.48", "H119": "Ga10 1.57"}, "bader_charges_e": {"N114": -1.28, "H116": 0.37, "Si117": 2.88, "H118": -0.7, "H119": -0.43, "sum over the atoms from the gas": 0.36}, "gap_eV": {"r²SCAN+rVV10": 2.22, "HSE06-D3(BJ)": 3.05}, "dipole_e_Å": 0.53, "other_bonds_since_the_reactants": "N5–Si117 and Ga10–H119 formed"}, {"state": "saddle 1", "is": "a saddle", "energy_eV": -0.6, "lengths_Å": {"Si117–N114": 3.37, "Si117–H116": 2.94, "H119–H118": 0.84, "Si117–H118": 2.21, "Si117–H119": 3.01, "N114–H116": 1.02}, "angles_deg": {"H118–Si117–N114": 98, "H119–Si117–N114": 101, "H116–N114–Si117": 57, "H118–Si117–H116": 93, "H119–Si117–H116": 97, "N114–H116–Si117": 106, "Si117–H118–H119": 161, "Si117–H119–H118": 13}, "imaginary_wavenumber_per_cm": 199, "stiff_vibrations_per_cm": [1549, 1656, 2056, 2762, 3416, 3510], "bonded_neighbours_Å": {"N114": "H116 1.02, H115 1.02, Ga2 2.06, Ga1 2.09", "H116": "N114 1.02", "Si117": "H120 1.51, H121 1.63, N5 1.82", "H118": "H119 0.84", "H119": "H118 0.84, Ga10 1.97"}, "bader_charges_e": {"N114": -1.28, "H116": 0.37, "Si117": 1.65, "H118": 0.09, "H119": -0.22}, "gap_eV": {"r²SCAN+rVV10": 2.23, "HSE06-D3(BJ)": 2.9}, "dipole_e_Å": 0.4, "other_bonds_since_the_reactants": "N5–Si117, Ga9–H121 and Ga10–H119 formed"}, {"state": "intermediate 1", "is": "a minimum", "energy_eV": -0.7, "lengths_Å": {"Si117–N114": 3.38, "Si117–H116": 2.88, "H119–H118": 0.75, "Si117–H118": 3.04, "Si117–H119": 3.78, "N114–H116": 1.02}, "other_bonds_since_the_reactants": "N5–Si117 and Ga9–H121 formed"}, {"state": "saddle 2", "is": "a saddle", "energy_eV": 0.36, "lengths_Å": {"Si117–N114": 2.95, "Si117–H116": 1.67, "H119–H118": 0.75, "Si117–H118": 3.48, "Si117–H119": 3.98, "N114–H116": 1.56}, "angles_deg": {"H118–Si117–N114": 93, "H119–Si117–N114": 101, "H116–N114–Si117": 25, "H118–Si117–H116": 76, "H119–Si117–H116": 84, "N114–H116–Si117": 133, "Si117–H118–H119": 128, "Si117–H119–H118": 44}, "imaginary_wavenumber_per_cm": 1108, "stiff_vibrations_per_cm": [1477, 1646, 2152, 3502, 4299], "bonded_neighbours_Å": {"N114": "H115 1.02, Ga1 1.99, Ga2 2.00", "H116": "Si117 1.67", "Si117": "H120 1.50, H121 1.60, H116 1.67, N5 1.78", "H118": "H119 0.75", "H119": "H118 0.75"}, "bader_charges_e": {"N114": -1.31, "H116": -0.17, "Si117": 2.2, "H118": -0.01, "H119": 0.01}, "gap_eV": {"r²SCAN+rVV10": 2.14, "HSE06-D3(BJ)": 2.88}, "dipole_e_Å": 0.37, "other_bonds_since_the_reactants": "N5–Si117 and Ga9–H121 formed"}, {"state": "the path's end", "is": "a minimum", "energy_eV": -1.55, "lengths_Å": {"Si117–N114": 1.77, "Si117–H116": 1.48, "H119–H118": 0.75, "Si117–H118": 4.35, "Si117–H119": 4.7, "N114–H116": 2.71}, "stiff_vibrations_per_cm": [1884, 2200, 2218, 3520, 4340], "bonded_neighbours_Å": {"N114": "H115 1.02, Si117 1.77, Ga1 2.04, Ga2 2.24", "H116": "Si117 1.48", "Si117": "H120 1.48, H116 1.48, N5 1.75, N114 1.77, Ga1 2.64", "H118": "H119 0.75", "H119": "H118 0.75"}, "bader_charges_e": {"N114": -1.7, "H116": -0.72, "Si117": 2.98, "H118": -0.01, "H119": 0.01}, "gap_eV": {"r²SCAN+rVV10": 2.18, "HSE06-D3(BJ)": 3.02}, "dipole_e_Å": 0.44, "other_bonds_since_the_reactants": "N5–Si117 and Ga9–H121 formed, and Si117–H121 parted"}, {"state": "the surface after the step", "is": "a minimum", "lengths_Å": {"Si117–N114": 1.78, "Si117–H116": 1.48, "N114–H116": 2.71}, "stiff_vibrations_per_cm": [1885, 2196, 2219, 3515], "bonded_neighbours_Å": {"N114": "H115 1.02, Si117 1.78, Ga1 2.04, Ga2 2.24", "H116": "Si117 1.48", "Si117": "H120 1.48, H116 1.48, N5 1.75, N114 1.78, Ga1 2.64"}, "bader_charges_e": {"N114": -1.7, "H116": -0.72, "Si117": 2.98}, "gap_eV": {"r²SCAN+rVV10": 2.14, "HSE06-D3(BJ)": 2.98}, "band_edges_from_the_vacuum_eV": {"r²SCAN+rVV10": {"highest_filled": -5.04, "lowest_empty": -2.9}, "HSE06-D3(BJ)": {"highest_filled": -5.49, "lowest_empty": -2.51}}, "dipole_e_Å": 0.4, "other_bonds_since_the_reactants": "N5–Si117 and Ga9–H121 formed, and Si117–H121 parted"}, {"state": "the leaving gas", "is": "a molecule of H₂", "lengths_Å": {"H119–H118": 0.74}, "stiff_vibrations_per_cm": [4429], "bonded_neighbours_Å": {"H118": "H119 0.74", "H119": "H118 0.74"}, "bader_charges_e": {"H118": 0.0, "H119": 0.0}, "homo_lumo_gap_eV": {"r²SCAN+rVV10": 10.91, "HSE06-D3(BJ)": 11.48}}]}, "structures": {"about": "Positions in Å of the reacting groups and the atoms that hold them, with the vacuum along +z. The slab is periodic in its plane, so two bonded atoms may be printed a cell apart. The minima and saddles are r²SCAN+rVV10's.", "the path's start": "Ga1 1.76 2.54 13.88; Ga2 4.61 2.51 13.88; N5 1.61 4.51 13.96; Ga9 1.61 7.90 13.67; Ga10 4.76 7.83 14.05; N114 3.19 2.19 15.36; H115 3.19 1.19 15.57; H116 3.21 2.67 16.25; Si117 1.61 5.19 15.56; H118 2.90 5.01 16.26; H119 4.72 7.11 15.44; H120 0.51 4.68 16.41; H121 1.44 6.70 15.47", "saddle 1": "Ga1 1.76 2.60 13.90; Ga2 4.61 2.51 13.87; N5 1.63 4.56 13.97; Ga9 1.58 7.84 13.81; Ga10 4.73 7.88 13.77; N114 3.21 2.23 15.36; H115 3.19 1.25 15.64; H116 3.24 2.79 16.22; Si117 1.93 5.34 15.58; H118 3.83 6.46 15.68; H119 4.44 7.02 15.51; H120 0.62 5.13 16.31; H121 1.54 6.90 15.28", "saddle 2": "Ga1 1.78 2.55 13.95; Ga2 4.56 2.53 13.97; N5 1.59 4.54 13.90; Ga9 1.61 7.83 13.80; Ga10 4.76 7.92 13.60; N114 3.16 2.57 15.39; H115 3.15 1.89 16.15; H116 2.85 3.98 15.97; Si117 1.74 5.15 15.56; H118 4.68 6.92 16.17; H119 4.78 7.66 16.13; H120 0.39 5.15 16.18; H121 1.90 6.73 15.35", "the path's end": "Ga1 1.69 2.43 13.77; Ga2 4.56 2.59 13.87; N5 1.65 4.45 13.93; Ga9 1.58 7.85 14.06; Ga10 4.74 7.91 13.61; N114 2.91 2.69 15.39; H115 2.92 2.03 16.16; H116 3.13 5.30 16.07; Si117 2.15 4.27 15.60; H118 5.53 6.94 16.28; H119 5.35 7.67 16.23; H120 1.03 4.19 16.56; H121 1.57 7.16 15.46"}, "notes_on_the_results": {"doubts": ["As relaxed, the surface differs from the surface as it was built and described: it has gained 1 Ga–N bond.", "At the path's start Si117–H119 parted already. No saddle was located for that, and one may lie higher.", "By the path's end, Ga1–Si117, N5–Si117 and Ga9–H121 formed, and Si117–H121 parted too. The equation doesn't show that, and the energies include it.", "The barrier counts from a well 1.69 eV below the whole adsorbed gas, in which a ligand has passed to the surface (Ga10–H119 formed). It isn't that of a direct exchange."]}, "run_times": ["relaxations with the learned potential PET-MAD and D3(BJ) (116 atoms): 81 s on 8 vCPUs (AMD EPYC).", "search for the step's paths with the learned potential PET-MAD and D3(BJ) (121 atoms): 6,044 s on 16 vCPUs (Intel Xeon).", "r²SCAN+rVV10 relaxation in our DFT code, with the learned potential PET-MAD choosing the steps, 8 runs (116 to 121 atoms): 76 to 353 s each on 16 vCPUs (AMD EPYC, Intel Xeon).", "r²SCAN+rVV10 single point in our DFT code, with a search for lower electronic states, 13 runs (116 to 121 atoms): 113 to 375 s each on 16 vCPUs (AMD EPYC, Intel Xeon).", "r²SCAN+rVV10 relaxation of a molecule in our DFT code, with the learned potential PET-MAD choosing the steps, 2 runs (2 to 5 atoms): 9 to 19 s each on 8 vCPUs (AMD EPYC).", "r²SCAN+rVV10 single point of a molecule in our DFT code, with a search for lower electronic states, 2 runs (2 to 5 atoms): 16 to 20 s each on 8 vCPUs (AMD EPYC).", "r²SCAN+rVV10 search for saddles and their ends in our DFT code, with the learned potential PET-MAD choosing the steps, 3 runs (121 atoms): 1,059 to 1,436 s each on 16 vCPUs (AMD EPYC, Intel Xeon).", "search for the lowest product with the learned potential PET-MAD and D3(BJ) (121 atoms): 291 s on 16 vCPUs (Intel Xeon).", "rev-vdW-DF2 single point in our DFT code, with a search for lower electronic states, 3 runs (116 to 121 atoms): 101 to 304 s each on 16 vCPUs (AMD EPYC, Intel Xeon).", "RPBE single point in our DFT code, with a search for lower electronic states, 3 runs (116 to 121 atoms): 67 to 161 s each on 16 vCPUs (AMD EPYC, Intel Xeon).", "HSE06-D3(BJ) single point in our DFT code, with a search for lower electronic states, 2 runs (119 to 121 atoms): 25 to 30 s each on one H100.", "ωB97M-V single point in our DFT code, with a search for lower electronic states, 2 runs (119 to 121 atoms): 62 to 68 s each on one H100.", "rev-vdW-DF2 single point of a molecule in our DFT code, with a search for lower electronic states, 2 runs (2 to 5 atoms): 10 to 13 s each on 8 vCPUs (AMD EPYC, Intel Xeon).", "RPBE single point of a molecule in our DFT code, with a search for lower electronic states, 2 runs (2 to 5 atoms): 6 to 8 s each on 8 vCPUs (AMD EPYC, Intel Xeon).", "HSE06-D3(BJ) single point of a molecule in our DFT code, with a search for lower electronic states, 2 runs (2 to 5 atoms): 8 to 15 s each on 8 vCPUs (AMD EPYC).", "ωB97M-V single point of a molecule in our DFT code, with a search for lower electronic states, 2 runs (2 to 5 atoms): 26 to 37 s each on 8 vCPUs (AMD EPYC).", "HSE06-D3(BJ) single point in our DFT code, with a search for lower electronic states (116 atoms): 1,247 s on 16 vCPUs (Intel Xeon).", "ωB97M-V single point in our DFT code, with a search for lower electronic states (116 atoms): 2,659 s on 16 vCPUs (AMD EPYC).", "rev-vdW-DF2 single points on 5 structures in our DFT code, with a search for lower electronic states (121 atoms): 431 s on 16 vCPUs (AMD EPYC).", "RPBE single points on 5 structures in our DFT code, with a search for lower electronic states (121 atoms): 761 s on 16 vCPUs (AMD EPYC).", "HSE06-D3(BJ) single points on 5 structures in our DFT code, with a search for lower electronic states (121 atoms): 3,689 s on 16 vCPUs (AMD EPYC).", "ωB97M-V single points on 5 structures in our DFT code, with a search for lower electronic states (121 atoms): 22,761 s on 16 vCPUs (Intel Xeon).", "r²SCAN+rVV10 force constants by finite differences in our DFT code, 7 runs (116 to 121 atoms): 514 to 2,100 s each on 16 vCPUs (AMD EPYC, Intel Xeon).", "r²SCAN+rVV10 force constants by finite differences in our DFT code, 2 runs (2 to 5 atoms): 45 to 48 s each on 8 vCPUs (AMD EPYC, Intel Xeon)."]}